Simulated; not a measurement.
{"formula": "Na4P4O8N4H4·2H2O", "space_group": "C2/c", "property": "Bader charges", "method": {"name": "r²SCAN, with Bader's analysis of the density", "program": "our DFT code", "known_error": "In our tests on over 100 crystals, our DFT code's and VASP's mean charges of an element differed by 0.01 e in the median, and by about 0.3 e at most, in perchlorates, where our DFT code's match a calculation with all the electrons."}, "notes": ["Sites are numbered by element in the order of the structure's list, and are given only where an element's atoms differ by 0.05 e or more.", "A Bader charge is not an oxidation state: in a salt it's usually smaller, and in an alloy it also counts how the atoms share the space.", "Our own script averages the atoms' charges, and gives any maximum of the density on a bond between two like atoms of a non-metal or metalloid to those atoms.", "The remaining notes are on the crystal's structure and ground state.", "The gap in r²SCAN is typically 20 to 30% too narrow, by our tests."], "structure": {"cell": {"a": 22.196, "b": 5.136, "c": 15.615, "beta": 134.16}, "sites": [["Na", "8f", 0.0962, 0.1573, 0.1051], ["Na", "8f", 0.2455, 0.4267, 0.0949], ["P", "8f", 0.0544, 0.3363, 0.4224], ["P", "8f", 0.1191, 0.4618, 0.312], ["O", "8f", 0.0226, 0.086, 0.4287], ["O", "8f", 0.1163, 0.4933, 0.536], ["O", "8f", 0.1541, 0.2897, 0.8827], ["O", "8f", 0.1718, 0.3124, 0.301], ["O", "8f", 0.2069, 0.1438, 0.7136], ["N", "8f", 0.0256, 0.462, 0.6755], ["N", "8f", 0.0988, 0.2567, 0.3724], ["H", "8f", 0.0127, 0.2687, 0.6554], ["H", "8f", 0.1063, 0.0627, 0.3678], ["H", "8f", 0.1734, 0.2869, 0.6562], ["H", "8f", 0.2496, 0.1158, 0.7122]], "relaxed_in": "r²SCAN", "starting_structure": "a calculated one from the Materials Project"}, "values": {"mean_charges_e": {"Na": 0.9, "P": 3.77, "O": -1.52, "N": -1.98, "H": 0.55}, "charges_of_unlike_sites_e": {"O1": -1.58, "O2": -1.57, "O3": -1.58, "O4": -1.58, "O5": -1.28, "H1": 0.49, "H2": 0.49, "H3": 0.63, "H4": 0.61}, "mean_basin_volumes_Å3": {"Na": 8.8, "P": 3.1, "O": 18.4, "N": 16.4, "H": 2.4}}, "ground_state": {"method": "r²SCAN", "program": "our DFT code", "energy_above_hull_meV_per_atom": 37, "magnetic_order": "none"}, "run_times": {"this_property": ["Our DFT code, r²SCAN single point with Bader charges (60 atoms, 81 k-points): 32 s on 16 vCPUs (AMD EPYC)."]}}